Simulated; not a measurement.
{"formula": "Fe2Pd6Sb", "space_group": "Fmmm", "property": "altermagnetism and spin splitting", "method": {"name": "r²SCAN", "program": "dft", "known_error": "Its classing of a given order agreed with a second analysis for all 137 antiferromagnets in our tests, so it is as sure as the calculated order and structure."}, "notes": ["These values belong to the calculated collinear order, which may well not be the real one, and another order would have others.", "The values leave out spin–orbit coupling.", "The remaining notes are on the crystal's structure and ground state.", "r²SCAN puts the magnetic metals Cr, Fe and Co too low in energy beside many of their compounds, so one that has been made can seem unstable, most of all where that element is among its competing phases.", "r²SCAN can give a metal moments that are too large, or that the real one lacks, and can choose the wrong order."], "caution": "The crystal's structure or ground state is in some doubt; see the notes after the results.", "values": {"is_altermagnet": false, "largest_spin_moment_within_a_sphere_μB": 3.46}, "structure": {"cell": {"a": 4.493, "b": 8.994, "c": 13.531}, "sites": [["Fe", "8i", 0, 0, 0.331], ["Pd", "8h", 0, 0.3422, 0], ["Pd", "16m", 0, 0.1554, 0.1717], ["Sb", "4a", 0, 0, 0]], "relaxed_in": "r²SCAN", "starting_structure": "a calculated one from the Alexandria database"}, "ground_state": {"method": "r²SCAN", "program": "dft", "energy_above_hull_meV_per_atom": 47, "magnetic_order": "antiferromagnetic"}, "notes_on_the_results": {"notes": ["In the calculated order, spins are parallel out to 4.49 Å, and opposed in all of the Fe–Fe pairs at 4.57 Å and in none at 5.00 Å. The real crystal's pattern can be another.", "It isn't an altermagnet, since a translation takes one spin's atoms to the other's, which makes the two spins' bands the same at every k-point. None of the orders that were searched is one.", "The remaining notes are on the crystal's structure and ground state.", "The crystal's relaxation moved far from the starting structure."]}}